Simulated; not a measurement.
{"formula": "BaSr2Ge4", "space_group": "Immm", "property": "plasma frequency and Fermi velocity", "method": {"name": "r²SCAN", "program": "The DFT code and BoltzTraP2 26.3.1", "known_error": "In our tests on 28 metals, its plasma frequencies missed the measured ones by 13% in the median and were mostly too high, most of all in the magnets Fe and FeSn, at 1.7 and 2.6 times the measured."}, "notes": ["BoltzTraP2 interpolated the bands from 186 irreducible k-points. The sums over the Fermi surface are at 300 K, without spin–orbit coupling. The plasma frequency is Drude's, unscreened. All electrons are taken to have one mean free path λ, which isn't calculated. Correlations that make electrons heavier are left out."], "structure": {"cell": {"a": 4.203, "b": 4.937, "c": 19.151}, "sites": [["Ba", "2a", 0, 0, 0], ["Sr", "4j", 0.5, 0, 0.182], ["Ge", "4i", 0, 0, 0.4299], ["Ge", "4j", 0.5, 0, 0.3521]], "relaxed_in": "r²SCAN", "starting_structure": "a calculated one from the Alexandria database"}, "values": {"plasma_frequency_eV": 3.36, "rms_fermi_velocity_1e5_m_per_s": 5.49, "resistivity_times_mean_free_path_1e-16_ohm_m2": 25.8, "lowest_plasma_frequency_eV": 1.98, "highest_plasma_frequency_eV": 5.0, "resistivity_times_mean_free_path_along_best_axis_1e-16_ohm_m2": 12.6, "resistivity_times_mean_free_path_along_worst_axis_1e-16_ohm_m2": 60.1}, "ground_state": {"method": "r²SCAN", "program": "dft", "energy_above_hull_meV_per_atom": 33, "magnetic_order": "none"}, "notes_on_the_results": {"notes": ["The plasma frequency is 5.00 eV along a, 2.22 along b and 1.98 along c, with a root mean square of 3.36. On their own k-mesh, these sums have 0.41 states per eV and atom at the Fermi level.", "The resistivity times λ is 12.6 × 10⁻¹⁶ Ω m² along a, 48.5 along b and 60.1 along c, with a harmonic mean of 25.8."]}, "run_times": {"this_property": ["r²SCAN single point with band energies (7 atoms, 240 k-points, bands at 73 k-points): 19 s on 4 vCPUs (AMD EPYC).", "r²SCAN single point with band energies, 2 runs (7 atoms, 240 k-points): 13 s (bands at 186 k-points) and 18 s (bands at 320 k-points) on 16 vCPUs (AMD EPYC).", "BoltzTraP2, band interpolation and Boltzmann transport, 2 runs (7 atoms, 4 bands): 3 s (73 irreducible k-points) and 4 s (186 irreducible k-points) on 4 vCPUs (AMD EPYC).", "Together these used 10 vCPU-minutes."]}}